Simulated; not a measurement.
{"material": "amorphous SiO₂/largely crystalline HfO₂ with an oxide layer of 75% Sc and 25% Ga", "family": "dipole layers between amorphous silica and largely crystalline hafnia", "design": {"dopant": "Ga", "codopant": "Sc", "share": 75}, "added_cations_1e14_per_cm2": {"Ga": 1.81, "Sc": 5.44}, "method": "Learned potentials made this structure. NEP89 quenched the two films, and PET-MAD relaxed them, and then, with every mass set to 25 u, melted the middle of the stack at 5000 K, held it at 3200 K for 4.5 ps, cooled it to 1400 K in 9 ps and then to 100 K, and relaxed it. r²SCAN at 500 eV (PAW, Γ point, dipole correction) then relaxed it for up to 12 steps, towards 0.12 eV/Å. Atoms tagged 0 stayed where the potentials put them, and those tagged 2 moved as one body. The undoped stacks' and crystalline oxides' values were calculated beforehand in the DFT code, with the same PAW files. A threshold shift is the vacuum step of a blank, which is the same stack with a layer of HfO₂, less this stack's.", "check_against_measurements": "This method missed its check: for six elements, differences between mean shifts were 0.32 V off, where 0.25 was allowed and predicting no change gives 0.44. That supports a large change's direction, and not its size. The other quantities are unchecked. No measured shift was compared for Ga. Measured with Sc alone, in other stacks: −0.05 V for a whole film of its oxide, with fixed charge taken out (Adachi et al., ECS Transactions 11(4), 157, 2007).", "limits": "There is no silicon channel, gate metal or fixed charge, and the layer was put at the interface by hand. The potentials have no explicit long-range electrostatics. PET-MAD's energies favour large dipoles more than r²SCAN's do, so it probably exaggerates differences between layers. The slab's free faces can set its gap. The melt's height is fixed by an assumed volume for each oxide, which the added thickness mostly repeats.", "note": "This is one small glass. Its step scatters from glass to glass by 0.6 to 1.2 V, depending on the layer, so only the mean of many is a prediction. A state's shares are as the DFT code divides it among the atoms, and another division would give other shares.", "zero_of_the_shifts": "The blank only adds HfO₂ to HfO₂, which should shift nothing, yet its vacuum step lies 0.26 ± 0.05 V from that of the stack with no layer, for an unknown cause. So the zero of these shifts is unsure by about that much, and those from the blank were mostly more negative than the measured ones. This layer's mean shift is negative from the blank and positive from the stack with no layer, so the calculation doesn't show which way it moves a threshold.", "threshold_shift_of_all_cells_V": {"mean": -0.206, "standard_error": 0.065, "cells": 125, "mean_from_the_stack_with_no_layer": 0.062}, "r2SCAN": {"vacuum_step_hafnia_less_silica_eV": -1.989, "slab_gap_eV": 3.425, "highest_filled_state_shares": {"O": 0.95, "Si": 0.02, "Hf": 0.01, "Ga": 0.0, "Sc": 0.02}, "lowest_empty_state_shares": {"O": 0.4, "Si": 0.0, "Hf": 0.6, "Ga": 0.0, "Sc": 0.0}, "threshold_shift_V": 0.314, "largest_force_left_eV_per_angstrom": 0.087, "dopants": {"Ga": {"effective_coordination_number": 4.33, "oxygen_bond_angstrom": 1.913, "share_of_its_oxygens_on_Si": 0.22, "share_of_its_oxygens_on_Hf": 0.89}, "Sc": {"effective_coordination_number": 4.6, "oxygen_bond_angstrom": 2.061, "share_of_its_oxygens_on_Si": 0.4, "share_of_its_oxygens_on_Hf": 0.84}}, "Si_O_Si_bridges": 39, "oxygens_on_one_Si": 18, "O_O_bonds": 0}, "structure_from_the_learned_potentials": {"cell_angstrom": [10.5, 10.5, 29.0], "elements": "O O O Si O O O Si Si Si O O O O Si O O O O O O O O O O Si Si O O O Si Si O Si O O Si O O O Si Si Si O Si O O Si O O O O O O O O Si O Si O O Si Si O Si O Si Si O Si O O O Hf O O Hf O O Hf O O O Hf O O Hf Hf Hf O O Hf Hf O O O Hf Hf O O O O O O O Hf O Hf Hf Hf O O O O O O O Hf O O Hf O O Hf O Hf O O O Hf Hf O Hf O O O O O O O O Hf Hf O O O O Ga O O Sc Sc Sc Sc Ga O O O O O O Sc Sc O", "tags": "10011101101011011000001010011010111000100000101001110010001011000011011122122111111212222111221121222212211112121222111122112111111121211222212111111111111111111111", "positions_angstrom": [[6.922, 7.38, 17.789], [8.244, 7.063, 5.313], [1.873, 1.411, 7.132], [1.451, 2.59, 14.551], [1.847, 3.06, 13.038], [2.156, 6.561, 10.407], [1.326, 9.439, 7.401], [7.494, 6.498, 11.037], [9.909, 2.558, 9.804], [7.905, 9.722, 8.608], [9.158, 1.329, 10.555], [9.821, 8.393, 6.591], [8.93, 6.899, 11.715], [5.195, 4.067, 13.241], [4.308, 3.884, 6.521], [2.843, 1.172, 11.48], [5.605, 3.486, 10.466], [9.495, 9.501, 8.938], [7.973, 9.884, 5.398], [5.726, 4.216, 5.798], [7.394, 2.097, 5.665], [3.8, 10.243, 7.626], [8.196, 10.238, 12.535], [7.485, 3.846, 7.714], [7.572, 6.02, 9.488], [7.238, 3.66, 6.102], [0.405, 1.994, 6.881], [0.773, 2.733, 10.639], [7.232, 2.613, 12.388], [1.698, 5.361, 7.868], [6.038, 9.272, 11.004], [2.68, 9.256, 8.249], [3.108, 3.694, 10.669], [3.161, 10.176, 10.967], [0.071, 9.609, 11.554], [7.784, 0.582, 7.728], [1.443, 4.853, 6.338], [3.001, 4.612, 5.827], [8.202, 9.574, 15.216], [8.394, 4.509, 5.323], [8.338, 4.94, 8.572], [3.43, 1.327, 7.522], [1.965, 6.646, 8.807], [0.536, 7.417, 8.864], [5.66, 6.259, 17.764], [4.382, 4.26, 8.125], [9.16, 4.01, 9.667], [0.031, 8.687, 7.994], [7.431, 8.528, 7.57], [2.19, 9.693, 9.754], [4.608, 9.755, 10.363], [6.272, 4.929, 18.582], [0.649, 3.451, 6.245], [0.347, 5.81, 5.534], [7.101, 9.891, 9.965], [4.195, 2.248, 6.434], [9.213, 5.822, 5.849], [9.158, 5.789, 7.476], [6.176, 3.786, 12.003], [9.852, 1.128, 6.001], [2.523, 5.916, 15.755], [2.139, 2.669, 11.484], [8.248, 0.815, 6.174], [3.086, 7.684, 8.188], [8.273, 8.459, 6.154], [10.147, 2.132, 8.277], [2.631, 4.559, 16.588], [4.256, 3.384, 9.553], [3.798, 1.894, 8.994], [9.504, 0.284, 11.795], [8.229, 1.627, 14.798], [4.822, 7.173, 13.711], [9.17, 1.055, 21.411], [5.247, 9.892, 22.112], [10.088, 6.548, 15.793], [3.973, 2.749, 23.31], [5.446, 6.212, 21.799], [9.726, 5.86, 19.698], [9.413, 7.968, 20.991], [8.111, 4.513, 19.38], [2.898, 8.905, 15.222], [9.102, 4.565, 17.615], [2.832, 9.127, 12.193], [2.866, 7.774, 23.056], [0.263, 9.23, 15.842], [1.078, 4.425, 21.616], [5.34, 2.679, 21.769], [7.8, 1.012, 22.948], [0.409, 6.421, 21.599], [9.442, 4.367, 13.308], [5.753, 9.766, 12.528], [0.236, 9.731, 17.908], [2.626, 4.428, 22.919], [3.427, 9.729, 23.504], [8.953, 3.798, 21.132], [7.226, 6.695, 20.698], [0.008, 2.623, 21.876], [3.491, 0.962, 19.088], [6.045, 8.16, 22.601], [6.895, 6.0, 23.297], [3.832, 4.332, 21.274], [6.36, 4.398, 21.392], [4.037, 1.661, 17.227], [8.76, 9.533, 22.91], [1.172, 8.37, 22.146], [1.45, 7.563, 15.388], [1.51, 7.668, 17.645], [7.975, 8.144, 19.413], [0.02, 6.103, 17.87], [8.021, 7.634, 22.471], [7.779, 2.559, 18.908], [9.169, 2.682, 23.429], [2.116, 0.057, 17.702], [1.495, 2.758, 23.482], [1.596, 6.183, 23.36], [1.15, 0.766, 21.941], [6.734, 9.338, 20.344], [9.972, 0.443, 15.035], [9.788, 0.882, 17.006], [5.902, 0.856, 18.526], [10.257, 9.862, 21.348], [3.9, 7.802, 21.398], [8.996, 10.086, 19.351], [9.419, 6.223, 13.568], [6.184, 0.069, 23.687], [5.655, 2.786, 17.821], [3.837, 4.222, 17.657], [1.993, 2.403, 19.701], [6.87, 3.13, 16.358], [2.824, 7.968, 19.303], [2.825, 4.137, 19.492], [7.724, 6.641, 14.535], [7.932, 4.326, 22.795], [1.0, 9.292, 19.753], [6.463, 0.951, 21.383], [1.943, 6.26, 20.09], [9.415, 7.989, 17.89], [6.694, 2.764, 23.278], [9.325, 6.058, 22.807], [3.85, 0.953, 21.434], [4.051, 6.04, 23.318], [4.234, 8.948, 13.704], [2.725, 1.148, 23.08], [4.606, 2.77, 19.681], [1.679, 0.971, 14.768], [10.441, 2.715, 15.157], [6.94, 5.274, 11.958], [7.363, 0.628, 19.573], [0.764, 7.234, 13.438], [1.467, 4.65, 17.794], [8.296, 7.823, 16.081], [6.941, 0.192, 14.027], [8.731, 2.724, 16.676], [3.22, 0.358, 15.963], [8.808, 2.693, 13.339], [3.871, 9.606, 19.581], [2.486, 3.329, 15.562], [10.098, 1.317, 12.973], [5.436, 5.907, 16.234], [4.399, 6.843, 18.637], [6.391, 7.692, 11.062], [5.827, 5.665, 14.313], [1.115, 7.949, 11.492], [5.0, 10.431, 14.884]]}, "structure_after_r2SCAN": {"cell_angstrom": [10.5, 10.5, 29.0], "elements": "O O O Si O O O Si Si Si O O O O Si O O O O O O O O O O Si Si O O O Si Si O Si O O Si O O O Si Si Si O Si O O Si O O O O O O O O Si O Si O O Si Si O Si O Si Si O Si O O O Hf O O Hf O O Hf O O O Hf O O Hf Hf Hf O O Hf Hf O O O Hf Hf O O O O O O O Hf O Hf Hf Hf O O O O O O O Hf O O Hf O O Hf O Hf O O O Hf Hf O Hf O O O O O O O O Hf Hf O O O O Ga O O Sc Sc Sc Sc Ga O O O O O O Sc Sc O", "tags": "10011101101011011000001010011010111000100000101001110010001011000011011122122111111212222111221121222212211112121222111122112111111121211222212111111111111111111111", "positions_angstrom": [[6.791, 7.402, 17.617], [8.244, 7.063, 5.313], [1.873, 1.411, 7.132], [1.31, 2.674, 14.391], [1.818, 3.218, 12.943], [2.187, 6.578, 10.397], [1.326, 9.439, 7.401], [7.279, 6.518, 10.939], [9.884, 2.574, 9.786], [7.905, 9.722, 8.608], [9.126, 1.338, 10.534], [9.821, 8.393, 6.591], [8.65, 7.049, 11.624], [5.161, 3.927, 13.19], [4.308, 3.884, 6.521], [2.82, 1.274, 11.473], [5.601, 3.4, 10.419], [9.495, 9.501, 8.938], [7.973, 9.884, 5.398], [5.726, 4.216, 5.798], [7.394, 2.097, 5.665], [3.8, 10.243, 7.626], [8.582, 10.256, 12.876], [7.485, 3.846, 7.714], [7.474, 5.986, 9.426], [7.238, 3.66, 6.102], [0.405, 1.994, 6.881], [0.776, 2.764, 10.555], [7.293, 2.652, 12.284], [1.698, 5.361, 7.868], [6.003, 9.262, 10.935], [2.68, 9.256, 8.249], [3.1, 3.774, 10.598], [3.176, 10.308, 10.942], [0.197, 9.747, 11.466], [7.784, 0.582, 7.728], [1.443, 4.853, 6.338], [3.001, 4.612, 5.827], [7.929, 9.623, 15.279], [8.394, 4.509, 5.323], [8.338, 4.94, 8.572], [3.43, 1.327, 7.522], [1.965, 6.646, 8.807], [0.536, 7.417, 8.864], [5.522, 6.296, 17.579], [4.382, 4.26, 8.125], [9.157, 4.034, 9.669], [0.031, 8.687, 7.994], [7.431, 8.528, 7.57], [2.236, 9.713, 9.755], [4.66, 9.994, 10.378], [6.154, 4.965, 18.36], [0.649, 3.451, 6.245], [0.347, 5.81, 5.534], [7.176, 9.853, 10.014], [4.195, 2.248, 6.434], [9.213, 5.822, 5.849], [9.158, 5.789, 7.476], [6.146, 3.738, 11.94], [9.852, 1.128, 6.001], [2.415, 5.934, 15.493], [2.12, 2.773, 11.421], [8.248, 0.815, 6.174], [3.086, 7.684, 8.188], [8.273, 8.459, 6.154], [10.147, 2.132, 8.277], [2.538, 4.606, 16.365], [4.254, 3.384, 9.524], [3.798, 1.894, 8.994], [9.623, 0.38, 11.782], [8.174, 1.723, 14.666], [4.737, 7.118, 13.534], [9.029, 1.135, 21.153], [5.105, 9.972, 21.853], [10.002, 6.615, 15.576], [3.831, 2.829, 23.051], [5.304, 6.292, 21.541], [9.578, 5.961, 19.452], [9.295, 8.045, 20.754], [8.003, 4.59, 19.124], [2.856, 8.952, 15.039], [9.005, 4.657, 17.375], [2.91, 9.211, 12.138], [2.724, 7.855, 22.797], [0.147, 9.265, 15.565], [0.937, 4.505, 21.358], [5.198, 2.759, 21.511], [7.658, 1.092, 22.689], [0.267, 6.501, 21.341], [9.411, 4.528, 13.018], [5.946, 9.659, 12.502], [0.117, 9.792, 17.634], [2.484, 4.508, 22.66], [3.285, 9.81, 23.246], [8.822, 3.882, 20.884], [7.096, 6.767, 20.453], [-0.134, 2.703, 21.618], [3.327, 1.022, 18.856], [5.904, 8.24, 22.342], [6.753, 6.08, 23.038], [3.691, 4.412, 21.015], [6.219, 4.478, 21.134], [3.949, 1.689, 17.036], [8.618, 9.613, 22.651], [1.03, 8.45, 21.888], [1.384, 7.623, 15.177], [1.419, 7.734, 17.389], [7.885, 8.194, 19.183], [-0.084, 6.175, 17.63], [7.88, 7.714, 22.212], [7.728, 2.64, 18.67], [9.027, 2.762, 23.17], [2.018, 0.094, 17.459], [1.354, 2.838, 23.223], [1.455, 6.263, 23.102], [1.008, 0.846, 21.682], [6.702, 9.413, 20.153], [9.837, 0.432, 14.739], [9.715, 0.921, 16.747], [5.921, 0.9, 18.22], [10.116, 9.942, 21.089], [3.758, 7.882, 21.139], [8.939, 10.149, 19.112], [9.331, 6.35, 13.394], [6.042, 0.149, 23.428], [5.578, 2.819, 17.591], [3.752, 4.275, 17.421], [1.856, 2.492, 19.447], [6.786, 3.239, 16.144], [2.696, 8.065, 19.079], [2.719, 4.213, 19.232], [7.614, 6.63, 14.381], [7.791, 4.406, 22.536], [0.904, 9.364, 19.501], [6.322, 1.031, 21.124], [1.798, 6.349, 19.844], [9.31, 8.045, 17.662], [6.552, 2.844, 23.019], [9.183, 6.138, 22.548], [3.708, 1.033, 21.175], [3.91, 6.12, 23.06], [4.282, 8.928, 13.617], [2.584, 1.228, 22.821], [4.494, 2.81, 19.434], [1.499, 1.05, 14.613], [10.309, 2.943, 14.963], [6.748, 5.3, 11.885], [7.32, 0.694, 19.328], [0.694, 7.329, 13.239], [1.381, 4.735, 17.569], [8.102, 7.815, 15.926], [6.872, 0.273, 14.028], [8.661, 2.77, 16.478], [3.108, 0.444, 15.733], [8.847, 2.846, 13.26], [3.806, 9.681, 19.342], [2.382, 3.31, 15.439], [10.183, 1.543, 12.838], [5.297, 5.999, 16.044], [4.275, 6.86, 18.477], [6.114, 7.656, 10.832], [5.756, 5.616, 14.158], [1.227, 8.051, 11.402], [4.936, 10.517, 14.735]]}, "run_times": ["melt and quench of 2 cells with the learned potential PET-MAD, 64 runs (164 atoms): 4,152 to 5,146 s each on 4 vCPUs (AMD EPYC).", "r²SCAN relaxation, 127 runs (164 atoms): 97 to 1,127 s each on 16 vCPUs (AMD EPYC, Intel Xeon).", "HSE06 single point, 4 runs (164 atoms): 407 to 981 s each on 16 vCPUs (AMD EPYC, Intel Xeon)."]}